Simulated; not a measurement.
{"formula": "C6H7ClO4S", "space_group": "P2_12_12_1", "property": "orbital make-up of the electronic states", "method": {"name": "r²SCAN+rVV10, with Löwdin's projections of the states", "program": "our DFT code", "known_error": "In our tests on 61 crystals, our DFT code and VASP agreed within 0.05 eV on a centre and 1 point on a share nine times in ten, but another choice of orbitals often changes a share by 10 to 60% of itself, and typically moves a centre by 0.1 eV, or by 0.3 for an early metal's d and 0.7 for a metal's p."}, "notes": ["Our DFT code projects the states on free atoms' orbitals, made orthogonal by Löwdin's method, and our own script averages over energy, so counts and shares are approximate.", "A shell's centre is the mean energy of the middle 80% of its filled states, over all its element's atoms, and its marks are the means around their 10% and 90% points. Its count includes its share of the bonds, so a formally empty shell has one too.", "Energies are from the valence-band top, and states are counted down to −12 eV. A shell may have gaps between its marks, so its centre is a mean and needn't be a level. Weight in a distant band can pull a mark far out, and the centre too.", "The shares of the highest filled and the lowest empty state are means over any states that are degenerate with them. Those within 0.3 eV can differ, since a flatter band nearby can outweigh that state.", "The rest of the states lies in shells that aren't named, such as most elements' outer s, or in no orbital, as between the atoms.", "The remaining notes are on the crystal's structure and ground state.", "In a crystal of molecules, the gap in r²SCAN+rVV10 was typically 35 to 45% narrower than by G₀W₀ in our tests."], "caution": "Some of these results are doubtful; see the notes after them.", "structure": {"cell": {"a": 6.595, "b": 10.825, "c": 10.791}, "sites": [["C", "4a", 0.027, 0.043, 0.1227], ["C", "4a", 0.0348, 0.7824, 0.0784], ["C", "4a", 0.0324, 0.8581, 0.9812], ["C", "4a", 0.0328, 0.9955, 0.989], ["C", "4a", 0.0413, 0.8289, 0.2088], ["C", "4a", 0.1251, 0.9596, 0.216], ["H", "4a", 0.034, 0.6834, 0.0624], ["H", "4a", 0.0854, 0.1371, 0.126], ["H", "4a", 0.1121, 0.3256, 0.2521], ["H", "4a", 0.1027, 0.9989, 0.3081], ["H", "4a", 0.135, 0.7673, 0.2646], ["H", "4a", 0.157, 0.0374, 0.9379], ["H", "4a", 0.2122, 0.0405, 0.6964], ["O", "4a", 0.0048, 0.4737, 0.9767], ["O", "4a", 0.1531, 0.5455, 0.5685], ["O", "4a", 0.1836, 0.275, 0.971], ["O", "4a", 0.1913, 0.5469, 0.3491], ["S", "4a", 0.1907, 0.4068, 0.9673], ["Cl", "4a", 0.0313, 0.8005, 0.8302]], "relaxed_in": "r²SCAN+rVV10", "starting_structure": "a measured one from the Crystallography Open Database"}, "values": {"filled_shells": {"C 2p": {"electrons_per_atom": 2.8, "centre_eV": -4.94, "lower_mark_eV": -9.5, "upper_mark_eV": -1.5}, "H 1s": {"electrons_per_atom": 0.7, "centre_eV": -5.09, "lower_mark_eV": -9.7, "upper_mark_eV": -2.1}, "O 2p": {"electrons_per_atom": 4.6, "centre_eV": -4.22, "lower_mark_eV": -8.6, "upper_mark_eV": -1.5}, "S 3p": {"electrons_per_atom": 1.3, "centre_eV": -7.3, "lower_mark_eV": -11.1, "upper_mark_eV": -3.9}, "Cl 3p": {"electrons_per_atom": 5.1, "centre_eV": -2.69, "lower_mark_eV": -6.0, "upper_mark_eV": -0.7}}, "shares_within_0.3_eV_of_the_valence_band_top_percent": {"C 2p": 63, "Cl 3p": 26, "H 1s": 7, "O 2p": 2, "the rest": 1}, "shares_within_0.3_eV_of_the_conduction_band_bottom_percent": {"C 2p": 70, "O 2p": 6, "H 1s": 6, "Cl 3p": 3, "S 3p": 1, "the rest": 14}, "shares_of_the_highest_filled_state_percent": {"C 2p": 66, "Cl 3p": 22, "H 1s": 8, "O 2p": 2, "the rest": 1}, "shares_of_the_lowest_empty_state_percent": {"C 2p": 68, "H 1s": 7, "O 2p": 6, "Cl 3p": 3, "S 3p": 1, "the rest": 14}}, "ground_state": {"method": "r²SCAN+rVV10", "program": "our DFT code", "energy_above_hull_meV_per_atom": 290, "magnetic_order": "none"}, "notes_on_the_results": {"notes": ["What a shell has below the lowest energy that is counted, as in the 2s bands of N, O and F, is left out, so its count can be short. That limit may run through a band here, so the marks and centres of S 3p may depend on it."]}, "run_times": {"this_property": ["Our DFT code, r²SCAN+rVV10 single point with density of states (76 atoms, 36 k-points, 270-point k-mesh for the density of states): 6.2 min on 16 vCPUs (Intel Xeon)."]}}